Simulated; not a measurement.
{"material": "A free film of monoclinic (P2₁/c) HfO2 with (-101) faces, 5 layers of cations thick, at its crystal's own lattice, bare", "series": ["A free film of monoclinic (P2₁/c) HfO2 with (-101) faces, at its crystal's own lattice, bare. What changes is the thickness.", "A free film of HfO2 with faces that come from the fluorite cube's {110}, 5 layers of cations thick, at its crystal's own lattice, bare. What changes is the phase and its face.", "A free film of a compound in the phase monoclinic (P2₁/c) with (-101) faces, 5 layers of cations thick, at its crystal's own lattice, bare. What changes is the compound."], "method": "Plane-wave PAW DFT in VASP 6.6.1, with static nuclei and a 600 eV cutoff, on a neutral periodic film of Hf10O20 with 14 Å of vacuum and a dipole correction. It was cut from the crystal's r²SCAN+rVV10 structure (indexed on a cell of 5.087, 5.183 and 5.249 Å at 90.0°, 99.3° and 90.0°), with a face of 5.183 × 6.693 Å at 90.0°. Energies are on a 2×1 k-mesh that is shifted off Γ. Levels are on a 2×2 one with Γ, which can miss a band's edge, and so are HSE06's energies, as differences from r²SCAN+rVV10's. One-shot HSE06 is HSE06's energy and levels on r²SCAN+rVV10's orbitals, without self-consistency. There is no vibrational energy, substrate or electrode. The learned potential PET-MAD, with an electrostatic term of ours, relaxed 390 arrangements of a face on 2 cuts of the crystal, with the inside held, and then 23 whole films. It also relaxed 6 starts made from the forms that like films take at another thickness or strain, in a smaller cell or in a like compound. With steps from PET-MAD, r²SCAN+rVV10 relaxed 1 structure. No larger cell was searched, and no other phase unless this film or a like one fell into it. Every atom was free, with no symmetry. The other functionals' values are single points on that structure and on its crystal's. By our own marks, a film keeps its phase if at most a twentieth of its middle layers' bonds break, as few are new, and as vectors they lie within 0.42 Å of the crystal's on average. A bond that moves by over 1.2 Å counts as broken.", "known_errors": ["r²SCAN+rVV10's bare surface energies, as means over Wulff shapes, against 17 measured on oxides, nearly all by calorimetry on powders: 28% off on average (our mark is 25%), and 7 are too large in size; the changes between them are 79% off (mark 50%), and 37 of 49 go the right way. This missed our marks. The measurements disagree too: monoclinic ZrO2 has 3.45 J/m² by its heat of solution (Radha et al., 2009), and 1.93 by that of adsorbing water (Drazin and Castro, 2015).", "r²SCAN+rVV10's shifts of the outer atoms, against 18 from diffraction on TiO2, Al2O3, MgO and ZnO: 64% off on average (our mark is 40%), and 12 are too large in size; 16 of 18 have the right sign. This missed our marks.", "The crystals' ionisation energies in HSE06, one-shot or self-consistent, against 9 from photoemission on oxides and GaN: 7% off on average (our mark is 10%), and 3 are too large in size; the changes between them are 71% off (mark 50%), and 24 of 27 go the right way. This missed our marks.", "A search with twice the effort, from another seed, found a lower form, by over 0.02 J/m², in 0 of 40 bare films that keep their phase. The largest gain was 0.00 J/m², or 0% of their mean surface energy.", "The records give the forms so found, but a film with no such start may have missed as much.", "In PBEsol, Quantum ESPRESSO's energies for each area differ from VASP's by 1.1% on average, in 82 of our bare films.", "On average over the 348 of our bare HfO2 films that had both, one-shot HSE06 differs from self-consistent HSE06 by 0.3% in the energy for each area, +0.05 eV (+0.6%) in the ionisation energy and +0.13 eV (+2.5%) in the gap.", "Another code, our DFT code, with its own PAW files, puts the polar, antipolar and tetragonal crystals' r²SCAN+rVV10 energies over the monoclinic's within 2.1 meV per cation of VASP's, and within 3.5%."], "thickness_at_the_crystal's_density_nm": 0.98, "r²SCAN+rVV10_phase": "Of the 36 bonds that its middle has as cut, it has broken 0, and it has made 0 new. As vectors they lie 0.12 Å from the crystal's. The coordination there is 6.6. So it keeps its phase.", "energies": {"about": "The film's energy over that of its crystal, for the area of its two faces, so it's their mean.", "surface_energy_J_per_m2": {"r²SCAN+rVV10": 1.85, "r²SCAN": 1.614, "PBEsol": 1.496, "LDA": 1.718, "one-shot HSE06": 1.47, "HSE06": 1.464, "spread_as_percent_of_the_main_value": 21}, "the_compound's_usual_phase": "monoclinic (P2₁/c)", "the_film's_energy_over_that_phase's_crystal_meV_per_cation": {"r²SCAN+rVV10": 801.2, "r²SCAN": 699.0, "PBEsol": 647.9, "LDA": 744.1, "one-shot HSE06": 636.5, "HSE06": 634.0}}, "r²SCAN+rVV10_stress": {"about": "The film's stress beyond its crystal's, as the mean of its two faces. It's positive where a face would shrink, and x is along the cell's first axis.", "surface_stress_N_per_m": {"xx": -1.87, "yy": 5.44, "xy": -0.16}}, "levels_eV": {"the_top's_vacuum_over_the_bottom's": {"r²SCAN+rVV10": 0.0, "r²SCAN": 0.0, "PBEsol": 0.0, "LDA": 0.0, "HSE06": 0.0}, "about_the_edges": "Against the vacuum beside each face. The film's own edges are its last filled and first empty levels, wherever in the film they lie. The crystal's edges are those of the bulk, placed by the mean potential at the middle layers' cations, so they leave out surface states and confinement.", "the_film's_own_edges": {"r²SCAN+rVV10": {"top": {"ionisation_energy": 6.86, "electron_affinity": 2.38}, "bottom": {"ionisation_energy": 6.86, "electron_affinity": 2.38}, "gap": 4.48}, "one-shot HSE06": {"top": {"ionisation_energy": 7.62, "electron_affinity": 2.0}, "bottom": {"ionisation_energy": 7.62, "electron_affinity": 2.0}, "gap": 5.62}, "HSE06": {"top": {"ionisation_energy": 7.58, "electron_affinity": 2.07}, "bottom": {"ionisation_energy": 7.58, "electron_affinity": 2.07}, "gap": 5.51}}, "the_crystal's_edges": {"r²SCAN+rVV10": {"top": {"ionisation_energy": 7.13, "electron_affinity": 2.58}, "bottom": {"ionisation_energy": 7.13, "electron_affinity": 2.58}, "gap": 4.55}, "one-shot HSE06": {"top": {"ionisation_energy": 7.87, "electron_affinity": 2.12}, "bottom": {"ionisation_energy": 7.87, "electron_affinity": 2.12}, "gap": 5.76}, "HSE06": {"top": {"ionisation_energy": 7.83, "electron_affinity": 2.18}, "bottom": {"ionisation_energy": 7.83, "electron_affinity": 2.18}, "gap": 5.66}}}, "r²SCAN+rVV10_structure": {"about": "Coordinations are Hoppe's effective ones, with their weighted bond lengths. An anion's charge is Bader's, with its hydrogens'. A face's anions are those down to 1.2 Å under its outer layer of cations.", "space_group_within_0.05_A": "P-1", "its_cut_leaves_two_like_faces": true, "the_crystal": {"coordination": 6.8, "bond_A": 2.125, "bader_charge_e": 2.65, "anions": ["4 O on 3 cations at 2.08 Å, -1.30 e", "4 O on 4 cations at 2.19 Å, -1.35 e"]}, "layers_of_cations_from_the_top": {"coordination": [5.0, 6.8, 6.6, 6.8, 5.0], "bond_A": [2.066, 2.123, 2.133, 2.123, 2.066], "bader_charge_e": [2.59, 2.65, 2.65, 2.65, 2.59]}, "spacings_between_them_A": [1.789, 1.981, 1.981, 1.789], "their_changes_from_the_crystal's_percent": [-9.1, 0.7, 0.7, -9.1], "each_face's_anions_and_any_foreign_ones_inside": {"top": ["1 O on 2 cations at 2.01 Å, -1.27 e", "4 O on 3 cations at 2.11 Å, -1.30 e"], "bottom": ["1 O on 2 cations at 2.01 Å, -1.27 e", "4 O on 3 cations at 2.11 Å, -1.30 e"]}, "cell_A": [[5.183, 0.0, 0.0], [0.0, 6.693, 0.0], [0.0, 0.0, 23.8]], "fractional_positions": {"O": "0.5328 0.6072 0.7067; 0.7367 0.1621 0.6695; 0.2671 0.1087 0.6592; 0.8699 0.8324 0.6253; 0.3765 0.6969 0.6098; 0.7680 0.4222 0.5901; 0.2441 0.3601 0.5774; 0.6420 0.0962 0.5437; 0.1358 0.9444 0.5384; 0.7387 0.6808 0.5074; 0.2614 0.6128 0.4926; 0.8642 0.3493 0.4616; 0.3580 0.1974 0.4563; 0.7560 0.9336 0.4226; 0.2320 0.8714 0.4099; 0.6236 0.5968 0.3902; 0.1303 0.4613 0.3747; 0.7330 0.1850 0.3408; 0.2634 0.1316 0.3305; 0.4672 0.6865 0.2933", "Hf": "0.5359 0.8713 0.6659; 0.4871 0.3846 0.6509; 0.9737 0.1306 0.5984; 0.0418 0.6487 0.5681; 0.5420 0.3827 0.5100; 0.4580 0.9109 0.4900; 0.9583 0.6450 0.4319; 0.0264 0.1631 0.4016; 0.5129 0.9091 0.3491; 0.4642 0.4223 0.3341"}}, "run_times": ["a crystal's r²SCAN+rVV10 relaxation in VASP, with steps from PET-MAD, 3 runs (12 to 24 atoms): 415 to 482 s each on 16 vCPUs (AMD EPYC).", "a search of the faces with the learned potential PET-MAD, 3 runs (30 atoms): 102 to 223 s each on 16 vCPUs (AMD EPYC, Intel Xeon).", "a film's r²SCAN+rVV10 relaxation in VASP, with steps from PET-MAD (30 atoms): 372 s on 16 vCPUs (AMD EPYC).", "relaxations with the learned potential PET-MAD, 2 runs (30 atoms): 20 to 33 s each on 8 vCPUs (AMD EPYC).", "a film's single points in VASP, in r²SCAN+rVV10, r²SCAN, PBEsol and the LDA, with Bader's charges by critic2 (30 atoms): 345 s on 16 vCPUs (AMD EPYC).", "a film's one-shot HSE06 single point in VASP, after one in r²SCAN+rVV10 (30 atoms): 275 s on 16 vCPUs (AMD EPYC).", "a film's HSE06 single point in VASP, after one in r²SCAN+rVV10 (30 atoms): 946 s on 32 vCPUs (AMD EPYC).", "a crystal's single points in VASP, in r²SCAN+rVV10, r²SCAN, PBEsol and the LDA, with Bader's charges by critic2 (12 atoms): 165 s on 8 vCPUs (Intel Xeon).", "a crystal's one-shot HSE06 single point in VASP, after one in r²SCAN+rVV10, 2 runs (12 atoms): 103 to 135 s each on 8 vCPUs (AMD EPYC, Intel Xeon).", "a crystal's HSE06 single point in VASP, after one in r²SCAN+rVV10 (12 atoms): 998 s on 16 vCPUs (AMD EPYC).", "a crystal's single points in VASP, in r²SCAN+rVV10, r²SCAN, PBEsol and the LDA, with Bader's charges by critic2 (12 atoms): 176 s on 16 vCPUs (AMD EPYC).", "a crystal's HSE06 single point in VASP, after one in r²SCAN+rVV10 (12 atoms): 583 s on 32 vCPUs (AMD EPYC).", "a crystal's r²SCAN+rVV10 relaxation in VASP, with steps from PET-MAD, 6 runs (12 atoms): 264 to 519 s each on 8 vCPUs (AMD EPYC)."]}